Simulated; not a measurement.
{"formula": "MgMnAs2O7", "space_group": "P2_1/c", "property": "magnetic ground state among collinear orders", "method": {"name": "r²SCAN+U (U = 1.7 eV on Mn)", "program": "dft", "known_error": "On oxides and halides with a U in our tests, it told rightly whether a magnet has a net moment or is an antiferromagnet in 158 of 184, missed measured ordered moments by 0.3 μB on average, and gave an order to 10 of 11 that really have none. Its competing phases and elements may have used any of our builds. Put on one zero, their energies agreed within 0.13 meV per atom in nine of ten, but about one magnetic run in fifty ended in another state."}, "notes": ["The moments are spins alone, and a site's is that within a sphere whose radius is about 0.4 of its atom's shortest bond.", "In our tests on oxides of divalent Mn or Ni, the gap in r²SCAN with a U was mostly too narrow, by up to 1.8 eV."], "caution": "Some of these results are doubtful; see the notes after them.", "structure": {"cell": {"a": 7.269, "b": 8.67, "c": 9.561, "beta": 116.76}, "sites": [["Mg", "4e", 0.2413, 0.0632, 0.122], ["Mn", "4e", 0.2588, 0.0556, 0.6254], ["As", "4e", 0.0226, 0.7387, 0.7151], ["As", "4e", 0.4793, 0.7449, 0.0393], ["O", "4e", 0.0048, 0.5814, 0.6087], ["O", "4e", 0.1462, 0.2472, 0.71], ["O", "4e", 0.0355, 0.5985, 0.126], ["O", "4e", 0.2486, 0.6963, 0.8808], ["O", "4e", 0.3561, 0.2539, 0.5393], ["O", "4e", 0.4571, 0.5921, 0.6226], ["O", "4e", 0.4933, 0.0876, 0.3507]], "relaxed_in": "r²SCAN+U (U = 1.7 eV on Mn)", "starting_structure": "a calculated one from the Materials Project"}, "values": {"magnetic_order": "antiferromagnetic", "kind_of_order_is_decided_in_this_method": true, "net_moment_μB_per_formula_unit": 0.0, "site_moments_μB": {"Mn": [4.21, -4.21]}, "list_of_orders": [{"order": "spins opposed in none of the Mn–Mn pairs at 3.56 Å, all at 5.15 Å and none at 5.41 Å", "energy_meV_per_magnetic_atom": -1.8}, {"order": "the ground state's order (spins opposed in none of the Mn–Mn pairs at 3.56 Å, none at 5.15 Å and all at 5.41 Å)", "energy_meV_per_magnetic_atom": -1.6}, {"order": "spins opposed in all of the Mn–Mn pairs at 3.56 Å, all at 5.15 Å and all at 5.41 Å", "energy_meV_per_magnetic_atom": -1.2}, {"order": "spins opposed in all of the Mn–Mn pairs at 3.56 Å, none at 5.15 Å and none at 5.41 Å", "energy_meV_per_magnetic_atom": -1.1}, {"order": "parallel spins", "energy_meV_per_magnetic_atom": 0}]}, "ground_state": {"method": "r²SCAN+U", "program": "dft", "energy_above_hull_meV_per_atom": 0}, "notes_on_the_results": {"notes": ["By their coarse meshes of k-points, the list's energies can be several meV off.", "The crystal's relaxation moved far from the starting structure.", "Spins are parallel out to 5.15 Å, and opposed in all of the Mn–Mn pairs at 5.41 Å and in all at 5.85 Å. The spins form alternating (1 1 −2) layers, 2.1 Å apart.", "This is the lowest state found from 13 collinear starts. The list's distances and energies, per Mn, are from rougher runs with fewer k-points, on the structure relaxed from parallel spins. With the full k-points, and relaxed only where that promised a gain, this state lies 1.6 meV per Mn below parallel spins. Relaxing this order promised next to no gain, so its structure is the one to which the parallel start relaxed. The order that is lowest in the list has no final run to set against this one, so the pattern of the opposed spins is in doubt. The list leaves out further states, from −0.9 up."]}}